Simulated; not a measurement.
{"formula": "Na2Sc2Sb2O", "space_group": "I4/mmm", "property": "relaxed structure and formation energy", "method": {"name": "r²SCAN", "program": "dft", "known_error": "On compounds other than oxides and halides in our tests, it missed measured formation enthalpies by 0.06 eV per atom and volumes by 1.6% on average. Its competing phases and elements may have used any of our builds. Put on one zero, their energies agreed within 0.13 meV per atom in nine of ten, but about one magnetic run in fifty ended in another state."}, "notes": ["A learned potential took the relaxation's first steps, and DFT finished it. No distortion of lower symmetry was looked for, except any that an order of spins or orbitals brings, so the crystal may be unstable against one.", "The values with spin–orbit coupling rest on a further run, with no atom moved. All the others leave it out.", "The hull is built from a list of measured and predicted phases of these elements, in the same method. Most of those were relaxed by a learned potential and then loosely by DFT, which in a few left the potential's cell as it was.", "In our tests the cohesive energies of 22 transition metals missed by 0.4 eV per atom on average, and a compound carries its elements' errors in proportion.", "The formation energy is relative to bcc Na, hcp Sc (ferromagnetic in r²SCAN, unlike the real metal; the moments lower that metal by about 40 meV per Sc atom), rhombohedral Sb and O₂ molecules.", "Our list of phases has no other structure of this formula, so none was compared."], "caution": "Some of these results are doubtful; see the notes after them.", "structure": {"cell": {"a": 4.4, "c": 16.301}, "sites": [["Na", "4e", 0, 0, 0.1773], ["Sc", "4c", 0, 0.5, 0], ["Sb", "4e", 0, 0, 0.3752], ["O", "2a", 0, 0, 0]], "relaxed_in": "r²SCAN", "before_relaxation": {"source": "a calculated one, made by putting other elements into a structure from the Materials Project or the Crystallography Open Database and relaxing it with the learned potential PET-OMat", "space_group": "I4/mmm", "cell": {"a": 4.425, "c": 16.499}, "sites": [["Na", "4e", 0, 0, 0.1778], ["Sc", "4c", 0, 0.5, 0], ["Sb", "4e", 0, 0, 0.376], ["O", "2a", 0, 0, 0]]}}, "values": {"formation_energy_eV_per_atom": -1.545, "energy_above_hull_meV_per_atom": 20, "cohesive_energy_eV_per_atom": 4.14, "band_gap_eV": 0.0, "states_at_fermi_level_per_eV_per_atom": 0.05, "unenhanced_sommerfeld_coefficient_mJ_per_K2_per_mol_of_atoms": 0.11, "density_g_per_cm3": 4.16, "volume_Å3_per_atom": 22.54, "magnetic_order": "none", "formation_energy_with_spin_orbit_eV_per_atom": -1.546, "band_gap_with_spin_orbit_eV": 0.0, "states_at_fermi_level_with_spin_orbit_per_eV_per_atom": 0.05, "dimensions_of_bonding": 3, "is_polar": false, "nearest_neighbours_Å": {"Sc–O": 2.2, "Na–O": 2.89, "Sc–Sb": 3.0}, "neighbours": {"Na": "1 O at 2.89 Å and 5 Sb at 3.23 Å", "Sc": "2 O at 2.20 Å (180° apart), 4 Sb at 3.00 Å and 4 Sc at 3.11 Å", "Sb": "4 Sc at 3.00 Å and 5 Na at 3.23 Å", "O": "4 Sc at 2.20 Å and 2 Na at 2.89 Å [OSc₄ square]"}, "shortest_distances_of_other_pairs_Å": {"Na–Sc": 3.63, "Na–Na": 3.91}, "lowest_mixture_of_other_formulas": [{"formula": "Na3Sb", "space_group": "P6_3/mmc", "share_of_atoms": 0.381, "formation_energy_eV_per_atom": -0.577, "structure_is_from": "the Materials Project"}, {"formula": "ScSb", "space_group": "Fm-3m", "share_of_atoms": 0.381, "formation_energy_eV_per_atom": -1.121, "structure_is_from": "the Materials Project"}, {"formula": "Sc2O3", "space_group": "Ia-3", "share_of_atoms": 0.238, "formation_energy_eV_per_atom": -3.857, "structure_is_from": "the Materials Project"}], "energy_above_that_mixture_meV_per_atom": 20}, "notes_on_the_results": {"notes": ["The states at the Fermi level are averaged over about 0.1 eV. Its bands overlap so little that this average may be what gives it most of them, so they and the Sommerfeld coefficient are only rough.", "No moments survive from a start with parallel spins.", "It has no gap, as the valence and conduction bands overlap, by at least 0.17 eV.", "With spin–orbit coupling it has no gap, as the valence and conduction bands overlap by at least 0.20 eV. Without it there is none, as they overlap by at least 0.17 eV. The two overlaps come from different k-points, so a change in them needn't all be the coupling's.", "Its bands, in r²SCAN, touch or overlap only slightly, and that functional can close a real gap."]}, "run_times": {"relaxation_and_ground_state": ["r²SCAN single point, 4 runs (7 atoms): from 6 s (243 k-points, light settings) to 10 s (75 k-points, spin-polarised) on 4 vCPUs, summing to 31 s.", "r²SCAN relaxation (7 atoms, 243 k-points, 5 steps): 13 s on 4 vCPUs (Intel Xeon 6975P-C).", "r²SCAN single point with band energies, 3 runs (7 atoms, 400 k-points): from 9 s (bands at 13 k-points) to 20 s (bands at 546 k-points) on 4 vCPUs, summing to 43 s.", "r²SCAN single point with density of states (7 atoms, 147 k-points, 1,176-point k-mesh for the density of states): 13 s on 4 vCPUs (Intel Xeon 6975P-C).", "r²SCAN+SOC single point with density of states (7 atoms, 147 k-points, 1,176-point k-mesh for the density of states): 22 s on 16 vCPUs (Intel Xeon).", "r²SCAN+SOC single point with band energies (7 atoms, 147 k-points, bands at 12 k-points): 10 s on 4 vCPUs (AMD EPYC 9R45).", "Together these used 13 vCPU-minutes."]}}